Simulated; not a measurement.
{"formula": "Mg4AuIn2", "space_group": "I4/mmm", "property": "orbital make-up of the electronic states", "method": {"name": "r²SCAN, with Löwdin's projections of the states", "program": "our DFT code", "known_error": "In our tests on 61 crystals, our DFT code and VASP agreed within 0.05 eV on a centre and 1 point on a share nine times in ten, but another choice of orbitals often changes a share by 10 to 60% of itself, and typically moves a centre by 0.1 eV, or by 0.3 for an early metal's d and 0.7 for a metal's p."}, "notes": ["Our DFT code projects the states on free atoms' orbitals, made orthogonal by Löwdin's method, and our own script averages over energy, so counts and shares are approximate.", "A shell's centre is the mean energy of the middle 80% of its filled states, over all its element's atoms, and its marks are the means around their 10% and 90% points. Its count includes its share of the bonds, so a formally empty shell has one too.", "Energies are from the Fermi level, and states are counted down to −12 eV, or −17 for In 5s and In 5p. A shell may have gaps between its marks, so its centre is a mean and needn't be a level. Weight in a distant band can pull a mark far out, and the centre too.", "Densities of states are of both spins, and are converged to about 5%, except beside narrow peaks and in dips. Those at the Fermi level are averaged over about 0.1 eV, so beside a steep edge they take in its tail.", "These states are calculated without spin–orbit coupling, which would split Au 5d and In 5p."], "caution": "Some of these results are doubtful; see the notes after them.", "values": {"filled_shells": {"Au 5d": {"electrons_per_atom": 9.8, "centre_eV": -5.31, "lower_mark_eV": -5.7, "upper_mark_eV": -4.9}, "In 5s": {"electrons_per_atom": 1.5, "centre_eV": -5.48, "lower_mark_eV": -8.5, "upper_mark_eV": -1.5}, "In 5p": {"electrons_per_atom": 2.9, "centre_eV": -2.93, "lower_mark_eV": -6.7, "upper_mark_eV": -0.6}}, "states_at_the_fermi_level_per_eV_per_atom": 0.32, "mean_states_per_eV_per_atom_in_ranges_from_the_fermi_level": {"−1.5 to 0 eV": 0.34, "−0.3 to 0 eV": 0.3, "0 to 0.3 eV": 0.3, "0 to 1.5 eV": 0.35}, "shares_at_the_fermi_level_percent": {"In 5p": 38, "In 5s": 9, "Au 5d": 1, "the rest": 52}, "states_at_the_fermi_level_per_eV_per_atom_of_its_element": {"Au 5d": 0.031, "In 5s": 0.097, "In 5p": 0.42}}, "structure": {"cell": {"a": 4.58, "c": 14.794}, "sites": [["Mg", "8g", 0, 0.5, 0.1034], ["Au", "2a", 0, 0, 0], ["In", "4e", 0, 0, 0.2524]], "relaxed_in": "r²SCAN", "starting_structure": "a calculated one from the Alexandria database"}, "ground_state": {"method": "r²SCAN", "program": "our DFT code", "energy_above_hull_meV_per_atom": 9, "magnetic_order": "none"}, "notes_on_the_results": {"notes": ["Within 1.5 eV of the Fermi level the density of states, per eV and atom and averaged over about 0.1 eV, is highest (0.42) at −0.65 eV. Within 1.5 eV of the Fermi level it is lowest (0.29) at −0.30 eV.", "The rest of the states lies in shells that aren't named, such as most elements' outer s, or in no orbital, as between the atoms. At the Fermi level it is so large that the named shells are a poor description. Most metals' empty p shells aren't projected on, so their neighbours' counts and shares take in part of that weight."]}, "run_times": {"this_property": ["Our DFT code, r²SCAN single point with density of states (7 atoms, 8×8×8 k-mesh, 15×15×15 k-mesh for the density of states): 14 s on 16 vCPUs (AMD EPYC)."]}}